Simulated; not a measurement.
{"formula": "BiIn3Te6", "space_group": "P2_1/m", "property": "a calculation that gave no result", "of": {"calculation": "an absorption spectrum with spin–orbit coupling", "settings": {"gap": "HSE06", "wavelength": 589, "thickness": 500}}, "method": {"name": "an absorption spectrum with spin–orbit coupling, for the crystal as relaxed in r²SCAN+rVV10", "program": "dft"}, "notes": ["The remaining notes are on the crystal's structure and ground state.", "The ground state's two gaps alone don't show whether spin–orbit coupling has inverted the bands.", "Without spin–orbit coupling, the gap in r²SCAN+rVV10 of a compound of Pb, Bi or Po can be far wider than the real one, as it is in PbTe and Bi₂Te₃."], "structure": {"cell": {"a": 12.458, "b": 4.265, "c": 13.889, "beta": 116.92}, "sites": [["Bi", "2e", 0.2268, 0.25, 0.2398], ["In", "2e", 0.2086, 0.25, 0.9373], ["In", "2e", 0.4576, 0.25, 0.6641], ["In", "2e", 0.8454, 0.25, 0.3108], ["Te", "2e", 0.0066, 0.25, 0.7225], ["Te", "2e", 0.2067, 0.25, 0.5665], ["Te", "2e", 0.4352, 0.25, 0.1875], ["Te", "2e", 0.6366, 0.25, 0.5903], ["Te", "2e", 0.6503, 0.25, 0.1016], ["Te", "2e", 0.8723, 0.25, 0.961]], "relaxed_in": "r²SCAN+rVV10", "starting_structure": "a calculated one from the Alexandria database"}, "ground_state": {"method": "r²SCAN+rVV10", "program": "dft", "energy_above_hull_meV_per_atom": 69, "magnetic_order": "none"}, "notes_on_the_results": {"notes": ["With spin–orbit coupling r²SCAN's bands have no gap, against 0.07 eV without it, and a metal's spectrum with the coupling hasn't been set up here."]}, "run_times": {"this_calculation": ["r²SCAN single point (20 atoms, 18 k-points): 22 s on 4 vCPUs (AMD EPYC).", "r²SCAN single point (20 atoms, 70 k-points): 16 s on 16 vCPUs (AMD EPYC).", "r²SCAN single point with band energies, 4 runs (20 atoms, 40 k-points): from 16 s (bands at 15 k-points) to 37 s (bands at 83 k-points) on 16 vCPUs (AMD EPYC), summing to 91 s.", "r²SCAN+SOC single point with band energies (20 atoms, 32 k-points, with a search for the band edges over many further k-points): 93 s on 16 vCPUs (AMD EPYC).", "Together these used 55 vCPU-minutes."]}}